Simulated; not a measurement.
{"formula": "SrBiRhO6", "space_group": "P-31c", "property": "Bader charges", "method": {"name": "r²SCAN, with Bader's analysis of the density", "program": "our DFT code", "known_error": "In our tests on over 100 crystals, our DFT code's and VASP's mean charges of an element differed by 0.01 e in the median, and by about 0.3 e at most, in perchlorates, where our DFT code's match a calculation with all the electrons."}, "notes": ["A Bader charge is not an oxidation state: in a salt it's usually smaller, and in an alloy it also counts how the atoms share the space.", "Our own script averages the atoms' charges, and gives any maximum of the density on a bond between two like atoms of a non-metal or metalloid to those atoms.", "Electrons between the atoms, as in an electride, count as an atom's unless the density has a maximum there.", "The values leave out spin–orbit coupling.", "The remaining notes are on the crystal's structure and ground state.", "Without a U, r²SCAN can turn an insulating oxide or halide with moments into a metal.", "The magnetic orders were compared without spin–orbit coupling, which is strong on Rh, and can change which is lowest.", "r²SCAN can give a metal moments that are too large, or that the real one lacks, and can choose the wrong order."], "caution": "The crystal's structure or ground state is in some doubt; see the notes after the results.", "values": {"mean_charges_e": {"Sr": 1.71, "Bi": 2.51, "Rh": 1.87, "O": -1.01}, "mean_basin_volumes_Å3": {"Sr": 17.9, "Bi": 13.5, "Rh": 10.1, "O": 15.5}}, "structure": {"cell": {"a": 5.396, "c": 10.642}, "sites": [["Sr", "2b", 0, 0, 0], ["Bi", "2c", "1/3", "2/3", 0.25], ["Rh", "2d", "2/3", "1/3", 0.25], ["O", "12i", 0.0254, 0.3832, 0.6458]], "relaxed_in": "r²SCAN", "starting_structure": "a calculated one from the Alexandria database"}, "ground_state": {"method": "r²SCAN", "program": "our DFT code", "energy_above_hull_meV_per_atom": 79, "magnetic_order": "antiferromagnetic", "kind_of_order_is_decided_in_this_method": false}, "notes_on_the_results": {"notes": ["The remaining notes are on the crystal's structure and ground state.", "The magnetic order is undecided, since the lowest states are too close to rank with confidence.", "A distortion to a lower symmetry strains the crystal by up to 0.2%, which is averaged out in the structure that is given."]}, "run_times": {"this_property": ["Our DFT code, r²SCAN single point with Bader charges (18 atoms, 384 k-points, spin-polarised): 1.7 min on 16 vCPUs (AMD EPYC)."]}}